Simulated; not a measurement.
{"formula": "Rb2KAmCl6", "space_group": "R-3m", "property": "Bader charges", "method": {"name": "r²SCAN+rVV10, with Bader's analysis of the density", "program": "our DFT code", "known_error": "In our tests on over 100 crystals, our DFT code's and VASP's mean charges of an element differed by 0.01 e in the median, and by about 0.3 e at most, in perchlorates, where our DFT code's match a calculation with all the electrons."}, "notes": ["A Bader charge is not an oxidation state: in a salt it's usually smaller, and in an alloy it also counts how the atoms share the space.", "Our own script averages the atoms' charges, and gives any maximum of the density on a bond between two like atoms of a non-metal or metalloid to those atoms.", "The values leave out spin–orbit coupling.", "The remaining notes are on the crystal's structure and ground state.", "Nearly all the compounds of Am from which the hull is built are copies of like elements' compounds, so a missing competing phase is likelier than usual.", "A partly filled 5f shell has several states in r²SCAN, and a calculation can end in one that is up to 0.1 eV per atom above the lowest, with another gap and another ranking of the magnetic orders. An order of the 5f electrons can distort a crystal far more here than it really does: in our tests it strained a cubic one by 3.5%. In our tests against measurement, r²SCAN bound trivalent americium too weakly, by about 0.8 eV for each Am atom, and tetravalent by 0.4. So it can make americium divalent where it really isn't.", "The ground state's moments on americium are the spins alone, without the orbital moments that spin–orbit coupling brings. In trivalent americium, the usual kind, the orbital moment cancels the spin, so americium may really have no moment.", "r²SCAN puts the filled 5f levels of americium too high and the empty ones too low, so the real gap may be much wider than r²SCAN's, as it was by 1.5 to 2 eV in our tests of three dioxides.", "With spin–orbit coupling a gap in r²SCAN+rVV10 is usually too narrow, so it needn't be nearer the real one than the gap without.", "r²SCAN+rVV10 can choose the wrong magnetic order, or give one to a crystal that really has none."], "caution": "The crystal's structure or ground state is in some doubt; see the notes after the results.", "values": {"mean_charges_e": {"Rb": 0.9, "K": 0.85, "Am": 2.0, "Cl": -0.78}, "mean_basin_volumes_Å3": {"Rb": 30.5, "K": 20.5, "Am": 19.3, "Cl": 36.1}}, "structure": {"cell": {"a": 7.643, "c": 21.355}, "sites": [["Rb", "6c", 0, 0, 0.2181], ["K", "3a", 0, 0, 0], ["Am", "3b", 0, 0, 0.5], ["Cl", "18h", 0.1638, 0.8362, 0.0971]], "relaxed_in": "r²SCAN+rVV10", "starting_structure": "a guess, made by putting other elements into another crystal's structure, with its cell estimated from like compounds, by learned potentials and a fit to DFT's volumes"}, "ground_state": {"method": "r²SCAN+rVV10", "program": "our DFT code", "energy_above_hull_meV_per_atom": 83, "magnetic_order": "ferromagnetic", "kind_of_order_is_decided_in_this_method": false}, "notes_on_the_results": {"notes": ["The basins leave out 12% of the cell, where the density is under 0.001 electrons per bohr³.", "The remaining notes are on the crystal's structure and ground state.", "The crystal's relaxation began in space group Fm-3m with 10 atoms in the primitive cell, and didn't keep that symmetry.", "The magnetic order is undecided, since the lowest states are too close to rank with confidence. The spins lie 7.6 Å or more apart and hardly couple, so they would be paramagnetic at all but the lowest temperatures."]}, "run_times": {"this_property": ["Our DFT code, r²SCAN+rVV10 single point with Bader charges (10 atoms, 100 k-points, spin-polarised): 1.7 min on 4 vCPUs (Intel Xeon)."]}}